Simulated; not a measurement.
{"property": "binding energies and charge levels of a defect pair", "host": "zinc-blende GaAs", "formula": "GaAs", "space_group": "F-43m", "defect": "In on a site of Ga next to In on a site of Ga", "symbol": "In_Ga–In_Ga", "method": "The defects' values and the gaps are calculated by DFT, and not measured. The main ones are the hybrid HSE06's, with r²SCAN's beside them where those were obtained. The program is the DFT code, a plane-wave PAW code, at 420 eV, with one mean-value k-point in each supercell. In every functional the cell is held at r²SCAN's lattice, and the host's sites and the distances between them are r²SCAN's. At each charge r²SCAN relaxed many starts in the small cell (sites, bonds made or broken, spins and random moves), and the best of those in the main cell. HSE06 then relaxed the best few at the charges that might be stable, with further starts where a carrier might settle on one atom. In the main cell the lowest states' energies add r²SCAN's change from that k-point to a 2×2×2 mesh. Charged cells have Kumagai and Oba's correction (Phys. Rev. B 89, 195205), by our own code, with the static permittivity. Band edges are the perfect crystal's in the same functional, a hybrid's from a coarse mesh plus r²SCAN's change to a fine one, and they aren't shifted to the measured gap. As a check of the size, r²SCAN's lowest structures were relaxed again in the large cell. There is no spin–orbit coupling, dispersion term or vibrational energy. Each run's spin is collinear and fixed. Open shells with no net spin were tried only on dangling bonds in a covalent crystal, or where some moments had turned over by themselves. Holes on separate anions were mostly tried only with parallel spins, so their net spin is undecided.", "known_error": "Against 60 measured levels of pairs, most of them in Si and none a deep one in an oxide, this method's HSE06 missed by 0.09 eV on average and by at most 0.42, so close levels or spins may be in the wrong order, and 14 of the 60 came out metastable or at or beyond a band's edge. Against 18 measured binding energies HSE06 missed by 0.21 eV on average and by at most 0.74, nearly always binding too strongly. Other functionals' values weren't checked against measurements. Levels in wide-gap oxides and nitrides are probably less sure, since they move with the share of exact exchange. The large cell moved about 95% of r²SCAN's levels and bindings by 0.09 eV or less, though it tends to move a layered host's further. Searching 61 defects again, with three times the random moves, found a lower state in HSE06 for 5 of them, by 0.2 to 0.5 eV, and at 7 of 183 stable charges.", "definitions": "The two parts are nearest neighbours of their kinds of site, and an interstitial lies beside its partner or on an atom beside it. A binding energy is the separate parts' energy less the pair's, so it's positive where they attract. At a fixed charge the parts share it in the cheapest way that their counted states allow, which may leave a hole (h⁺) or an electron (e⁻) to the crystal. At a given Fermi level each has its own stable charge, and electrons come and go at that level. A neutral defect is the lowest of its neutral state and its charged ones with their carriers given to the crystal, at the band's edge or self-trapped. Each charge has the lowest sites, shape and spin that were found for it, so a level may join states on unlike sites. Levels are thermodynamic. Stable charges, structures and unlabelled values are HSE06's. A level at or just beyond an edge is of a localised state, and may lie inside the real gap, above all where HSE06's is too narrow. Another functional's values are for the same charges, from its own valence band, and may lie outside its own gap. They're left out where no such state was obtained in it, or its lowest isn't counted. A state isn't counted if a carrier has over 30% of its weight spread on the far half of the atoms, so shallow, hydrogen-like levels are missing, and such a donor or acceptor shows as charged across the gap. Nor is one in which the host breaks down at an extreme charge, by joining its anions with more holes than the parts bring or by further atoms leaving their sites, though most that have a milder charge's shape do count, as do most pairs with v_O at +2. Such states weren't searched in full. A state's energy is its cell's less the perfect cell's, with its electrons exchanged at the valence band's top and no reservoir for its atoms. Its nearest atoms are in Å from its middle. An atom's moment is the spin in its share of the cell, which can be a neighbour's dangling bond's. A small v is a vacancy.", "notes_with_values_in_HSE06_unless_they_name_another_method": [], "band_gap_eV": {"HSE06": 1.35, "r2SCAN": 0.96}, "binding_energies": {"at_fixed_charge": [{"reaction": "In_Ga(0) + In_Ga(0) → In_Ga–In_Ga(0)", "binding_eV": {"HSE06": -0.02, "r2SCAN": -0.02, "r2SCAN_in_the_large_cell": -0.02}}], "by_fermi_level_in_HSE06": [{"fermi_level": "the valence band's top", "reaction": "In_Ga(0) + In_Ga(0) → In_Ga–In_Ga(0)", "binding_eV": {"HSE06": -0.02}}, {"fermi_level": "mid-gap", "reaction": "In_Ga(0) + In_Ga(0) → In_Ga–In_Ga(0)", "binding_eV": {"HSE06": -0.02}}, {"fermi_level": "the conduction band's bottom", "reaction": "In_Ga(0) + In_Ga(0) → In_Ga–In_Ga(0)", "binding_eV": {"HSE06": -0.02}}], "between_neutral_defects_in_HSE06": {"binding_eV": {"HSE06": -0.02}, "with_their_carriers_in_the_crystal": []}, "further_apart_in_r2SCAN": {"charge": 0, "about": "Some pairings beyond nearest neighbours, on the nearest pair's kinds of site, each relaxed once at its spin, with no search. A negative energy means that it's bound more strongly.", "pairings": [{"sites_apart_Å": 5.67, "energy_above_the_nearest_pair_eV": {"r2SCAN": -0.02}}]}}, "stable_charges_in_HSE06": [0], "charge_transition_levels": [], "parts_alone": {"In_Ga": {"stable_charges_in_HSE06": [0], "charge_transition_levels": []}}, "states": [{"method": "HSE06, with r²SCAN's change to the finer mesh in its energy", "charge": 0, "stable_for_fermi_levels_eV": [0.0, 1.35], "net_spin_μB": 0, "structure": "One In lies on a 4-fold site of Ga, with 4 As at 2.58 to 2.59 Å. One In lies on a 4-fold site of Ga, with 4 As at 2.58 to 2.59 Å. Those two atoms are 4.08 Å apart.", "energy_eV": {"HSE06": -3635.707}, "of_which_Kumagai_Oba_correction_eV": 0, "nearest_atoms": ["In -1.44 0.00 1.44", "In 1.44 0.00 -1.44", "As 0.00 -1.58 0.00", "As 2.93 -1.50 -2.92", "As -2.92 -1.50 2.93", "As 2.91 1.49 0.08", "As 0.08 1.49 2.91", "As -2.91 1.49 -0.08", "As -0.08 1.49 -2.91"]}], "search": {"charges_tried": [-2, -1, 0, 1, 2], "r2SCAN_relaxations_in_the_small_cell": 140, "r2SCAN_relaxations_in_the_main_cell": 5, "HSE06_relaxations": 1}, "host_crystal": {"lattice": "relaxed in r²SCAN", "primitive_cell_Å": ["2.8335 -2.8335 0.0000", "-2.8335 0.0000 -2.8333", "2.8335 2.8335 0.0000"], "atoms_Å": ["Ga 0.0000 0.0000 0.0000", "As 1.4167 -1.4167 -1.4167"], "static_permittivity_in_r2SCAN_xx_yy_zz": [13.6, 13.6, 13.6], "supercells": {"small": {"atoms": 64, "nearest_image_Å": 11.3}, "main": {"atoms": 216, "nearest_image_Å": 17.0, "matrix": [[3, 6, 3], [3, 0, 3], [3, 0, -3]], "k_point": [0.23, -0.23, -0.25]}, "large": {"atoms": 440, "nearest_image_Å": 23.7}}}, "run_times": ["search of many r²SCAN relaxations, four at a time, in the small cell, 6 runs (64 atoms): 614 to 1,496 s each on 16 vCPUs (AMD EPYC).", "r²SCAN relaxation, in the main cell: 72 s on 32 vCPUs (AMD EPYC).", "r²SCAN relaxation, in the main cell, 6 runs: 6 to 11 s each on one H100.", "HSE06 band edges, in the primitive cell (2 atoms): 15 s on 32 vCPUs (AMD EPYC).", "r²SCAN band edges, in the primitive cell, 2 runs (2 atoms): 6 to 25 s each on 32 vCPUs (AMD EPYC).", "HSE06 relaxation, in the main cell, 2 runs: 16 to 20 s each on one H100.", "r²SCAN single point, in the main cell on 2×2×2 k-points: 273 s on 32 vCPUs (AMD EPYC).", "r²SCAN single point, in the main cell on 2×2×2 k-points, 3 runs: 11 s each on one H100.", "r²SCAN single point, in the main cell: 5 s on one H100.", "r²SCAN relaxation, in the large cell, 2 runs: 14 to 17 s each on one H100."]}